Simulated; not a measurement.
{"film": "amorphous Ga–Zn oxide (Ga:Zn = 1:1)", "defect": "an oxygen vacancy", "method": "Plane-wave PAW DFT in VASP 6.6.1, with the potentials In_d, Ga_d_GW, Zn, O and H, at 450 eV, in a periodic amorphous cell of about 72 metal atoms, made self-consistent at the one k-point (¼, ¼, ¼). Each run begins with a rough one in PBEsol, which in a charged cell gives a BRMIX warning, as it starts from neutral atoms. Every run is a single point at a structure that r²SCAN relaxed in our DFT code, in a cell that a learned potential had quenched. A defect's structure is a minimum from a search about one site. It needn't be the lowest there, nor its charge the stable one. The cell has one defect for about 100 O, and a uniform background cancels any charge. Its O are matched to the perfect film's by the least movement, which also names any vacant site, and a distance from the defect is from the nearest of that site and its H. r²SCAN and LAK are meta-GGAs, and HSE06 is a screened hybrid. A shift is a core electron's binding energy, as XPS sees it, less its element's mean in the perfect cell. An initial-state shift has no hole, and is that of the depth of r²SCAN's 1s level, for the metals too. A shift with the hole comes from the cost in total energy of taking an electron from one atom's O 1s, In 3d, Ga 2p or Zn 2p shell and out of the cell, while the valence electrons relax, without spin, and the atoms and the other core electrons are held. That cost less the 1s level's depth is set against its mean over eight O, or two atoms of that metal, drawn at random from the perfect cell, and the difference is added to the initial-state shift. A defect's cell is aligned with the perfect one on the levels of the half of the atoms that lie furthest from the defect. The atoms described are any hydroxyl's O, the nearest metal to any H on metal and, where electrons are trapped, the nearby metal or pair of metals whose spheres gain most s electrons in r²SCAN. Beside an H, those must also match the metals that hold the electrons in our DFT code. If that leaves no O or no metal, the most changed one is added, which is that within 4 Å whose 1s level the defect moves most, up or down. In, Ga and Zn count as bonded to O within 2.65, 2.35 and 2.5 Å, and to H within 2.45, 2.2 and 2.25, and H to O within 1.3.", "film's_making": "The film is modelled by 8 cubic, periodic and stoichiometric cells of 162 atoms, with no surface and no hydrogen of their own. A learned potential cooled each from a melt, at 10 K/ps from 1,900 to 700 K, at no pressure. r²SCAN relaxed the cells to zero pressure, though a cube keeps a shear stress of about 1 GPa, and aged them: it put a vacancy (neutral, and +2) or a proton at each O, or a hydride beside each metal atom, relaxed, undid that and relaxed again, and kept any form that was over 0.04 eV lower with no O–O or metal–metal bond. A wider search can still find lower ones. A sputtered or ALD film isn't made so, and its structure may differ.", "known_errors": "An initial-state shift can have the wrong sign beside a defect: in our first 450 or so defects, r²SCAN's hole added 0.4 to 1.0 eV at a hydroxyl, and took 0.3 to 1.0 eV from a metal with trapped electrons, 0.2 ± 0.1 from a hydride's metal and 0.1 ± 0.2 from an O beside a vacancy. Beside a charged defect that was alone, with no free carriers, the shifts would be roughly 0.2 eV higher for each positive charge and lower for each negative one, which can be 100% of them, and that isn't added. The few drawn atoms leave the zero of the shifts with a hole unsure by about 0.04 eV, or 8% of a shift of 0.5 eV. In five defects' cells, a cutoff of 600 eV or four k-points moved r²SCAN's shifts by at most 0.01 eV, or 2% of their mean size. Between gases, such shifts were within about 5% of those of PySCF with all electrons, though each metal had only two or three gases. No larger cell was tried, and no second code has repeated a film.", "lab_check": "Against hydroxyls' measured O 1s shifts in eight crystalline hydroxides and oxyhydroxides, r²SCAN's were 14% (0.16 eV) off on average, mostly too small, which passes our bar of 25%. LAK's and HSE06's were 12% off. In amorphous InGaZnO₄, ZnGa₂O₄ and ZnAl₂O₄, seven separations of O 1s from a metal's line, less the same in that metal's own oxide, were 92% (0.23 eV) off in r²SCAN, which misses that bar, though the sources themselves scatter by 0.1 to 0.3 eV. The shifts of metal–metal bonds in GaSe and InSe had the right sign and were 33% too small, but are too few for a test. No shift at a vacancy or a hydride was checked.", "series": "XPS shifts: oxygen vacancies in amorphous Ga–Zn oxide (Ga:Zn = 1:1)", "cell": {"name": "cell 7, site 150", "atoms_with_no_defect": "Ga36 Zn36 O90", "side_Å": 12.69, "film's_density_g/cm³": 5.17}, "charge": "+2", "metals_about_the_vacant_site_in_the_perfect_film": "Zn4", "atoms_within_4_Å_of_the_defect_or_described_below,_by_their_numbers_in_this_cell,_xyz_in_Å": "the vacant site: 0.00 0.00 0.00; Zn 68: 2.13 0.81 -0.04; O 159: 0.92 2.17 0.60; Zn 55: 0.39 -1.11 -2.21; O 108: -1.62 -1.08 1.76; Zn 49: -1.16 -2.35 0.48; Zn 36: -0.99 2.34 1.03; O 88: 2.52 -1.10 -0.04; O 147: 0.09 -2.59 -0.94; O 160: -0.92 2.50 -1.43; Ga 0: 1.73 -2.77 -0.08; O 138: -0.13 0.30 -3.32; Ga 20: -3.08 -0.08 1.34; O 107: -3.48 -0.23 -0.44; O 94: -2.69 1.72 1.57; O 111: 1.21 -3.01 1.71; O 148: -1.92 -1.83 -2.55; Ga 32: -0.30 2.07 -3.11; Ga 34: 0.46 3.77 -0.94; O 129: 3.51 1.30 -1.21; O 133: -0.29 2.63 2.97; Ga 3: 1.71 2.86 2.19", "atoms": [{"line": "O 1s of atom 147", "is": "the most changed O within 4 Å", "neighbours_(and_how_many_O_each_metal_has)": "Ga at 1.87 Å (4 O), Zn at 1.90 Å (3 O), Zn at 1.97 Å (4 O), Zn at 2.15 Å (4 O)", "from_the_defect_Å": 2.75, "in_the_perfect_film": "Ga at 1.84 Å (4 O), Zn at 1.99 Å (5 O), Zn at 2.05 Å (4 O), Zn at 2.11 Å (4 O)", "moved_from_there_Å": 0.07, "initial-state_shift_in_r²SCAN_eV": 0.74, "of_which_the_change_from_the_perfect_film_eV": 0.82, "shift_with_the_hole_eV": {"r²SCAN": 0.64, "LAK": 0.61, "HSE06": 0.67}}, {"line": "Zn 2p of atom 55", "is": "the most changed metal within 4 Å", "neighbours": "O at 1.87, 1.95, 1.97 and 2.45 Å; nearest metal Zn at 2.74 Å", "from_the_defect_Å": 2.5, "in_the_perfect_film": "O at 1.93, 1.94, 1.98 and 2.11 Å; nearest metal Zn at 2.72 Å", "moved_from_there_Å": 1.18, "initial-state_shift_in_r²SCAN_eV": 0.9, "of_which_the_change_from_the_perfect_film_eV": 0.78, "shift_with_the_hole_eV": {"r²SCAN": 0.65, "LAK": 0.66, "HSE06": 0.68}}], "other_atoms_within_4_Å": {"columns": "the atom (and its neighbours), its distance from the defect in Å, its initial-state shift in r²SCAN, and the change in that from the perfect film, in eV", "rows": ["Zn 68 (3 O, was 4 O) 2.27 0.94 0.56", "O 159 (Ga2Zn2) 2.43 0.81 0.81", "O 108 (GaZn2, was GaZn3) 2.62 0.09 -0.08", "Zn 49 (3 O, was 4 O) 2.66 0.83 0.75", "Zn 36 (5 O, was 4 O) 2.74 0.61 0.40", "O 88 (GaZn2) 2.75 0.19 0.52", "O 160 (Ga2Zn2) 3.02 -0.19 -0.08", "Ga 0 (4 O) 3.27 -0.03 0.26", "O 138 (GaZn2) 3.34 -0.10 0.31", "Ga 20 (4 O) 3.36 -0.12 -0.14", "O 107 (Ga2Zn) 3.52 0.03 -0.10", "O 94 (Ga2Zn) 3.56 0.48 -0.03", "O 111 (Ga2Zn, was GaZn2) 3.66 0.10 0.35", "O 148 (GaZn3) 3.68 -0.48 -0.16", "Ga 32 (4 O) 3.75 -0.07 0.15", "Ga 34 (6 O, was 5 O) 3.91 0.44 0.28", "O 129 (GaZn2) 3.93 -0.39 0.09", "O 133 (Ga3Zn, was Ga3) 3.98 0.84 0.52", "Ga 3 (5 O) 3.98 0.41 0.31"]}, "initial-state_shifts_in_r²SCAN_of_the_cell's_89_O": {"mean_change_from_the_perfect_film_of_the_12_within_4_Å_eV": 0.25, "greatest_eV": {"here": 0.98, "at_the_same_sites_in_the_perfect_film": 0.78}, "number_over_+0.8_eV": {"here": 3, "at_the_same_sites_in_the_perfect_film": 0}}, "rough_addition_to_the_shifts_beside_the_defect_if_it_were_alone,_with_no_background_or_free_carriers,_as_a_point_charge_in_the_film's_calculated_static_permittivity_eV": 0.49, "mean_seconds_for_one_hole_on_16_vCPUs,_with_the_last_two_starting_from_r²SCAN's_orbitals": {"the start in PBEsol": 250, "r²SCAN": 296, "LAK": 376, "HSE06": 2542}, "run_times": ["r²SCAN ground state, with core levels and field gradients, in VASP, 2 runs (161 to 162 atoms): 542 to 645 s each on 16 vCPUs (AMD EPYC).", "single points with a core hole in r²SCAN, then LAK, then HSE06, in VASP, 2 runs (161 atoms): 3,431 to 3,501 s each on 16 vCPUs (AMD EPYC).", "LAK ground state, with core levels and field gradients, in VASP (161 atoms): 662 s on 16 vCPUs (AMD EPYC).", "HSE06 ground state, with core levels and field gradients, in VASP (161 atoms): 3,038 s on 16 vCPUs (AMD EPYC)."]}